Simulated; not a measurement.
{"formula": "Nb2Ru3Pt3", "space_group": "Pmmm", "property": "relaxed structure and formation energy", "method": {"name": "r²SCAN", "program": "dft", "known_error": "On alloys and other crystals with few anions or none in our tests, it missed measured formation enthalpies by 0.05 eV per atom and volumes by 1.5% on average. Its competing phases and elements may have used any of our builds. Put on one zero, their energies agreed within 0.13 meV per atom in nine of ten, but about one magnetic run in fifty ended in another state."}, "notes": ["A learned potential took the relaxation's first steps, and DFT finished it. No distortion of lower symmetry was looked for, except any that an order of spins or orbitals brings, so the crystal may be unstable against one.", "The values with spin–orbit coupling rest on a further run, with no atom moved. All the others leave it out.", "The hull is built from a list of measured and predicted phases of these elements, in the same method. Most of those were relaxed by a learned potential and then loosely by DFT, which in a few left the potential's cell as it was.", "In our tests the cohesive energies of 22 transition metals missed by 0.4 eV per atom on average, and a compound carries its elements' errors in proportion.", "The states at the Fermi level are averaged over about 0.1 eV.", "A label such as Ru1 counts that element's sites, in the structure's order.", "The formation energy is relative to bcc Nb, hcp Ru and fcc Pt.", "Our list of phases has no other structure of this formula, so none was compared."], "structure": {"cell": {"a": 3.904, "b": 3.987, "c": 7.674}, "sites": [["Nb", "2q", 0, 0, 0.2426], ["Ru", "1b", 0.5, 0, 0], ["Ru", "1d", 0.5, 0, 0.5], ["Ru", "1e", 0, 0.5, 0], ["Pt", "1g", 0, 0.5, 0.5], ["Pt", "2t", 0.5, 0.5, 0.249]], "relaxed_in": "r²SCAN", "before_relaxation": {"source": "a calculated one from the Alexandria database", "space_group": "Pmmm", "cell": {"a": 3.936, "b": 4.014, "c": 7.747}, "sites": [["Nb", "2q", 0, 0, 0.2432], ["Ru", "1b", 0.5, 0, 0], ["Ru", "1d", 0.5, 0, 0.5], ["Ru", "1e", 0, 0.5, 0], ["Pt", "1g", 0, 0.5, 0.5], ["Pt", "2t", 0.5, 0.5, 0.2485]]}}, "values": {"formation_energy_eV_per_atom": -0.538, "energy_above_hull_meV_per_atom": 0, "cohesive_energy_eV_per_atom": 6.64, "band_gap_eV": 0.0, "states_at_fermi_level_per_eV_per_atom": 0.44, "unenhanced_sommerfeld_coefficient_mJ_per_K2_per_mol_of_atoms": 1.03, "density_g_per_cm3": 14.93, "volume_Å3_per_atom": 14.93, "magnetic_order": "none", "formation_energy_with_spin_orbit_eV_per_atom": -0.536, "band_gap_with_spin_orbit_eV": 0.0, "states_at_fermi_level_with_spin_orbit_per_eV_per_atom": 0.44, "dimensions_of_bonding": 3, "is_polar": false, "nearest_neighbours_Å": {"Nb–Ru": 2.7, "Ru–Pt": 2.73, "Pt–Pt": 2.74}, "neighbours": {"Nb": "6 Ru (2 at 2.70, 2 at 2.73 and 2 at 2.78 Å) and 6 Pt (4 at 2.79 and 2 at 2.81 Å) [cuboctahedron]", "Ru1": "4 Nb at 2.70 Å, 4 Pt at 2.76 Å and 4 Ru at 2.79 Å [cuboctahedron]", "Ru2": "8 Pt (4 at 2.77 and 4 at 2.79 Å) and 4 Nb at 2.78 Å [cuboctahedron]", "Ru3": "4 Nb at 2.73 Å, 4 Pt at 2.73 Å and 4 Ru at 2.79 Å [cuboctahedron]", "Pt1": "4 Pt at 2.74 Å, 4 Ru at 2.79 Å and 4 Nb at 2.81 Å [cuboctahedron]", "Pt2": "6 Ru (2 at 2.73, 2 at 2.76 and 2 at 2.77 Å), 2 Pt at 2.74 Å and 4 Nb at 2.79 Å [cuboctahedron]"}, "shortest_distances_of_other_pairs_Å": {"Nb–Nb": 3.72}, "lowest_mixture_of_other_formulas": [{"formula": "NbRu2Pt", "space_group": "P4/mmm", "share_of_atoms": 0.75, "formation_energy_eV_per_atom": -0.442, "structure_is_from": "Alexandria"}, {"formula": "NbPt3", "space_group": "Pmmn", "share_of_atoms": 0.25, "formation_energy_eV_per_atom": -0.724, "structure_is_from": "the Materials Project"}], "energy_above_that_mixture_meV_per_atom": -25}, "notes_on_the_results": {"notes": ["The relaxed crystal is itself among the listed phases, one from Alexandria.", "No lower state came from starting with parallel or opposed spins."]}, "run_times": {"relaxation_and_ground_state": ["The learned potential PET-MAD, first guess at the structure, which DFT may not use (8 atoms): 13 s on 4 vCPUs (AMD EPYC).", "r²SCAN single point, 11 runs (8 atoms): from 7 s (280 k-points, light settings) to 18 s (280 k-points, spin-polarised, light settings) on 4 vCPUs (AMD EPYC), summing to 2.5 min.", "r²SCAN single point, 2 runs (16 atoms, spin-polarised, light settings): 19 s (150 k-points) and 19 s (160 k-points) on 16 vCPUs (AMD EPYC).", "r²SCAN relaxation, 2 runs (8 atoms): 10 s (320 k-points, 6 steps) and 12 s (800 k-points, 4 steps) on 16 vCPUs (AMD EPYC).", "r²SCAN single point with band energies (8 atoms, 392 k-points, bands at 330 k-points): 11 s on 16 vCPUs (AMD EPYC).", "r²SCAN single point with density of states (8 atoms, 144 k-points, 1,152-point k-mesh for the density of states): 22 s on 4 vCPUs (AMD EPYC).", "r²SCAN+SOC single point with density of states (8 atoms, 144 k-points, 1,152-point k-mesh for the density of states): 21 s on 16 vCPUs (AMD EPYC).", "Together these used 37 vCPU-minutes."]}}